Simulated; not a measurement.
{"formula": "CaTaO2N", "space_group": "Pmc2_1", "property": "relaxed structure and ground state", "method": {"name": "revPBE", "program": "dft", "in_general": "The crystal is relaxed with density functional theory in a plane-wave PAW code, using revPBE, a GGA functional, with spin. DFT starts from a learned potential's guess (PET-MAD or PET-OMat) where that lies near the starting structure, and from the starting structure too where the guess goes far. A few collinear magnetic orders are tried wherever a moment survives, and the relaxation keeps the starting symmetry unless such an order lowers it. All this is at 0 K, for perfectly ordered crystals, without zero-point energy, spin–orbit coupling, a Hubbard U or long-range dispersion forces.", "caveats": ["The real crystal has O and N mixed. This is an ordered model of it."]}, "values": {"volume_Å3_per_atom": 12.81, "density_g_per_cm3": 6.92, "formation_energy_eV_per_atom": -2.235, "band_gap_eV": 1.9, "least_direct_gap_eV": 1.97, "magnetic_order": "none"}, "structure": {"cell": {"a": 7.88, "b": 5.643, "c": 5.764}, "sites": [["Ca", "2a", 0, 0.2353, 0], ["Ca", "2b", 0.5, 0.2559, 0.077], ["Ta", "4c", 0.2543, 0.2656, 0.5455], ["O", "2a", 0, 0.3297, 0.5379], ["O", "2b", 0.5, 0.1562, 0.4974], ["O", "4c", 0.2043, 0.0346, 0.225], ["N", "4c", 0.2944, 0.4666, 0.807]], "relaxed_in": "revPBE", "starting_structure": "a calculated one from the Materials Project", "before_relaxation": {"space_group": "Pmc2_1", "cell": {"a": 7.858, "b": 5.597, "c": 5.715}, "sites": [["Ca", "2a", 0, 0.2321, 0], ["Ca", "2b", 0.5, 0.2577, 0.0868], ["Ta", "4c", 0.2541, 0.2654, 0.5494], ["O", "2a", 0, 0.332, 0.5555], ["O", "2b", 0.5, 0.1533, 0.5084], ["O", "4c", 0.202, 0.0376, 0.2414], ["N", "4c", 0.296, 0.4643, 0.8212]]}}, "notes_on_the_results": {"notes": ["Relaxed CaTaO₂N: space group Pmc2_1, 20 atoms in the primitive cell, 12.81 Å³ per atom, 6.92 g/cm³", "Neighbours: Ca1 has 8 O (6 at 2.36 to 2.72 and 2 at 3.15 to 3.20 Å) and 2 N at 2.88 Å [2 more N at 3.37 Å]. Ca2 has 4 O (1 at 2.37, 1 at 2.49 and 2 at 2.78 Å) and 4 N (2 at 2.54 and 2 at 2.61 Å). Ta has 2 N at 1.91 and 2.07 Å and 4 O at 2.02 to 2.30 Å [TaN₂O₄ octahedron, uneven bonds, angles 83 to 97°]. O1 has 2 Ta at 2.04 Å (159° apart) and 4 Ca (2 at 2.46 to 2.72 and 2 at 3.15 to 3.20 Å). O2 has 2 Ta at 2.05 Å (141° apart) and 2 Ca at 2.37 and 2.49 Å. O3 has 2 Ta at 2.02 and 2.30 Å and 3 Ca (1 at 2.36, 1 at 2.72 and 1 at 2.78 Å). N has 2 Ta at 1.91 and 2.07 Å (159° apart) and 3 Ca (1 at 2.54, 1 at 2.61 and 1 at 2.88 Å). The shortest Ca–Ta distance is 3.30 Å, Ta–Ta 3.87 Å and Ca–Ca 3.92 Å.", "Formation energy: −2.235 eV per atom, from fcc Ca (space group Fm-3m), bcc Ta (space group Im-3m), O₂ molecules and N₂ molecules.", "Magnetism: no moments survive from a start with parallel spins.", "Band gap (revPBE): 1.90 eV, indirect, from the zone-boundary point k = (0.5, 0, 0) to Γ. The least direct gap is 1.97 eV, at Γ. Here k is in the reciprocal axes of the conventional cell."]}, "run_times": {"this_calculation": ["The learned potential PET-MAD, first guess at the structure, which DFT may not use (20 atoms): 10 s on 4 vCPUs (AMD EPYC).", "revPBE single point, 2 runs (20 atoms): 17 s (36 k-points, spin-polarised) and 20 s (150 k-points) on 4 vCPUs (AMD EPYC).", "revPBE relaxation (20 atoms, 36 k-points, 8 steps): 18 s on 4 vCPUs (AMD EPYC).", "revPBE single point with band energies (20 atoms, 36 k-points, bands at 73 k-points): 29 s on 16 vCPUs (AMD EPYC).", "revPBE single point with band energies (20 atoms, 36 k-points, bands at 35 k-points): 16 s on 4 vCPUs (AMD EPYC).", "Together these used 13 vCPU-minutes."]}}